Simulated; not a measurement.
{"reaction": "GaCl2(NEtMe) → GaHCl2 + MeN=CHMe", "what": "β-Hydride elimination from NEtMe in dichloro(ethylmethylamido)gallium, in the gas", "ligands": {"NEtMe": "ethylmethylamido"}, "about": "Each species is calculated as one uncharged molecule in vacuum, in its lowest form found, whatever its form in a real solid, liquid or vapour. Molecules are chosen to fill series, and some have never been made.", "series": ["β-Hydride elimination from NEtMe in MCl2(NEtMe), in the gas", "β-Hydride elimination from X in GaCl2X, in the gas", "β-Hydride elimination from NEtMe in Ga(NEtMe)Z2, in the gas"], "method": {"program": "The DFT code, in Gaussian basis sets, with all electrons and scalar relativity (X2C).", "structures": "Shapes, conformers and spins were searched with the learned potential OrbMol-v2. The lowest few of each spin were then relaxed in PBE0-D3(BJ), which also gave the harmonic vibrations. That used x2c-TZVPPall on C and H, and the energies' basis on other atoms.", "energies": "Single points on those structures, each with a search for lower electronic states, in x2c-TZVPPall (quadruple zeta from K on) with added diffuse functions, and with no counterpoise correction. Open shells are unrestricted, and so is a singlet where that lowers it. Each species has the spin that is lowest in ωB97M-V, which is the main method. ωB97M(2) is a double hybrid.", "CCSD(T)": "On restricted Hartree–Fock orbitals, in x2c-TZVPPall, plus MP2's change on going to x2c-QZVPPall with added diffuse functions. Hf to Hg instead have cc-pwCVTZ-PP and cc-pwCVQZ-PP, with core potentials. The valence is correlated, with any shells just under it, and the rest is frozen. It isn't extrapolated to a complete basis.", "thermal_terms": "An ideal gas at 1 bar, of rigid rotors with PBE0-D3(BJ)'s unscaled harmonic vibrations. The entropy of modes under about 100 cm⁻¹ is damped by Grimme's formula. Only one conformer counts, so entropies and free energies of floppy molecules are rough. All the methods share these terms, and the spin–orbit shift.", "charges_and_bond_orders": "Intrinsic charges and spin populations come from the DFT code's own form of intrinsic atomic orbitals, and bond orders are Wiberg–Mayer indices in similar orbitals.", "spin_orbit_coupling": "Only degenerate radicals' first-order lowering is counted, from their PBE0 orbitals, or for a free atom from the DFT code's built-in PBE atom."}, "check_against_measurements": "This kind of step is unchecked, as the check had no such case. On 16 measured enthalpies of reductive elimination (of H2, CH4, SiH4 or a halogen, mostly from groups 13 and 14), ωB97M-V is off by a mean of 11 kJ/mol (3.7%), and passes the marks that were set beforehand.", "check_of_the_search": "Of 139 random reactions that were searched again, with 2.5 times the effort and other random starts, 0 of 263 species and 2 of 32 saddles came out over 4 kJ/mol lower. The largest fall in a barrier was 41 kJ/mol (13%). The reaction enthalpies moved by a mean of 0.1 kJ/mol (0.04%). That leaves out 1 whose repeat hadn't ended.", "products_less_reactants": {"enthalpy_at_298_K_kJ_per_mol": {"ωB97M-V": 108.4, "PBE0-D3(BJ)": 117.3, "r²SCAN-D4": 110.4, "ωB97M(2)": 115.2, "CCSD(T)": 116.0}, "agreement": "The 5 values agree on its sign. They span 9 kJ/mol, or 8% of ωB97M-V's.", "its_parts_kJ_per_mol": {"ωB97M-V electronic energy": 127.9, "spin–orbit shift": 0.0, "PBE0-D3(BJ) zero-point energy": -20.2, "heating to 298 K": 0.6}, "PBE0-D3(BJ)_entropy_at_298_K_J_per_mol_K": 164, "ωB97M-V_Gibbs_energy_at_1_bar_kJ_per_mol": {"298 K": 59, "500 K": 24, "700 K": -12}, "D3(BJ)_dispersion's_part_of_PBE0's_value_kJ_per_mol": 13.7}, "barrier": {"path": "One step, in the reactant's spin, in which a hydrogen moves from the ligand's β carbon to the centre, through a four-membered ring. No other mechanism was searched, and one may be faster.", "search": "It's the lowest found in 16 tries with the learned potential OrbMol-v2, refined in PBE0-D3(BJ). Only the potential's own saddle, which lies close by, was followed downhill to both sides.", "check_against_measurements": "This reaction counts as unchecked, as the check had too few cases like it. A check on 9 measured activation energies (of β-hydride elimination from alkyls of B, Al and Ga, and of the decay of SiH4, Si2H6 and GeH4) missed its marks, as only 5 gave a saddle in PBE0. With ωB97M-V added for such saddles, 9 of the same cases give one, and ωB97M-V is off by a mean of 10 kJ/mol (6.3%), and most on Si2H6, whose saddle lies under its products. Its changes between like molecules are 83% off, and too few are clear for a verdict.", "from_the_separate_reactants_to_the_saddle_without_tunnelling": {"enthalpy_at_298_K_kJ_per_mol": {"ωB97M-V": 162.1, "PBE0-D3(BJ)": 158.8, "r²SCAN-D4": 148.2, "ωB97M(2)": 165.3, "CCSD(T)": 164.7}, "agreement": "The 5 values agree on its sign. They span 17 kJ/mol, or 11% of ωB97M-V's.", "its_parts_kJ_per_mol": {"ωB97M-V electronic energy": 179.5, "spin–orbit shift": 0.0, "PBE0-D3(BJ) zero-point energy": -15.9, "heating to 298 K": -1.5}, "PBE0-D3(BJ)_entropy_at_298_K_J_per_mol_K": -14, "ωB97M-V_Gibbs_energy_at_1_bar_kJ_per_mol": {"298 K": 166, "500 K": 168, "700 K": 169}, "D3(BJ)_dispersion's_part_of_PBE0's_value_kJ_per_mol": -2.4}, "saddle_in_PBE0-D3(BJ)": {"imaginary_wavenumber_cm⁻¹": 735, "breaking": [{"bond": "C–H", "length_Å": 1.647, "order": 0.32}, {"bond": "Ga–N", "length_Å": 1.97, "order": 0.53}], "forming": [{"bond": "Ga–H", "length_Å": 1.7, "order": 0.46}], "moving_hydrogen's_intrinsic_charge_e": -0.12, "centre's_intrinsic_charge_e": 0.78, "atoms_Å": "Ga 0.000 0.000 0.000; Cl -1.905 0.371 0.883; Cl 1.791 0.575 0.999; C -1.484 -1.006 -2.478; C -0.074 -1.058 -1.994; N 0.220 -1.752 -0.871; C 1.568 -2.303 -0.814; H -1.639 -0.183 -3.174; H -2.189 -0.935 -1.651; H -1.669 -1.951 -2.998; H 0.692 -0.980 -2.773; H 0.047 0.539 -1.611; H 1.772 -2.649 0.197; H 2.346 -1.577 -1.082; H 1.646 -3.160 -1.488"}}, "rates": {"method": "Transition-state theory for this one path, with no tunnelling or recrossing. It's capped where the step or its reverse would outrun the collisions of hard spheres 5 Å across. It's the forward rate alone, in the high-pressure limit, so a small molecule at a reactor's pressure can be far slower, and a surface far faster. The rates aren't checked against measurements, and an error of 10 kJ/mol changes one 8-fold at 300 °C. The methods share their entropies, whose error can be tenfold too, and isn't in the spread.", "200 °C": {"log10_of_the_rate_per_s": {"ωB97M-V": -5.5, "PBE0-D3(BJ)": -5.1, "r²SCAN-D4": -4.0, "ωB97M(2)": -5.9, "CCSD(T)": -5.8}, "spread_across_methods_in_powers_of_ten": 1.9, "in_ωB97M-V": {"set_by": "the saddle", "ΔH_kJ_per_mol": 162, "log10_of_the_prefactor_of_exp(−ΔH/RT)_per_s": 12.4}}, "300 °C": {"log10_of_the_rate_per_s": {"ωB97M-V": -2.2, "PBE0-D3(BJ)": -1.9, "r²SCAN-D4": -1.0, "ωB97M(2)": -2.5, "CCSD(T)": -2.5}, "spread_across_methods_in_powers_of_ten": 1.6, "in_ωB97M-V": {"set_by": "the saddle", "ΔH_kJ_per_mol": 162, "log10_of_the_prefactor_of_exp(−ΔH/RT)_per_s": 12.5}}, "400 °C": {"log10_of_the_rate_per_s": {"ωB97M-V": 0.1, "PBE0-D3(BJ)": 0.3, "r²SCAN-D4": 1.1, "ωB97M(2)": -0.2, "CCSD(T)": -0.1}, "spread_across_methods_in_powers_of_ten": 1.3, "in_ωB97M-V": {"set_by": "the saddle", "ΔH_kJ_per_mol": 162, "log10_of_the_prefactor_of_exp(−ΔH/RT)_per_s": 12.6}}}, "species": [{"species": "GaCl2(NEtMe)", "name": "dichloro(ethylmethylamido)gallium", "formula": "C3H8Cl2GaN", "spin": "singlet", "starts_relaxed": {"by the learned potential": 32, "by DFT, until clearly higher": 2}, "in_PBE0-D3(BJ)": {"bonds_to_the_centre": [{"ligand": "Cl", "count": 2, "distances_Å": {"Ga–Cl": 2.12}, "bond_order": 0.97, "relaxed_force_constant_N_per_m": 251, "ligand's_intrinsic_charge_e": -0.31}, {"ligand": "NEtMe", "count": 1, "distances_Å": {"Ga–N": 1.786}, "bond_order": 1.0, "relaxed_force_constant_N_per_m": 414, "ligand's_intrinsic_charge_e": -0.24}], "angles_degrees": {"Cl–Ga–Cl": [119], "Cl–Ga–N": [121]}, "centre's_charge_e": {"intrinsic": 0.85, "Bader": 1.62}, "dipole_moment_D": 2.83, "highest_filled_level_eV": -6.89, "orbital_gap_eV": 5.74, "zero_point_energy_kJ_per_mol": 297.6, "entropy_at_298_K_J_per_mol_K": 430, "strongest_harmonic_infrared_bands_[cm⁻¹,km/mol]": [[448, 91], [1042, 88], [1234, 70], [3002, 130], [3128, 62]], "atoms_Å": "Ga 0.000 0.000 0.000; Cl -0.678 -1.130 1.660; Cl -1.356 1.329 -0.942; C 2.937 -2.293 -0.799; C 2.626 -1.065 0.041; N 1.685 -0.150 -0.574; C 2.181 0.591 -1.710; H 2.030 -2.872 -0.982; H 3.653 -2.935 -0.282; H 3.370 -2.025 -1.764; H 2.225 -1.382 1.007; H 3.556 -0.519 0.254; H 2.439 -0.061 -2.551; H 3.079 1.160 -1.437; H 1.430 1.299 -2.061"}}, {"species": "GaHCl2", "name": "dichlorohydridogallium", "formula": "HCl2Ga", "spin": "singlet", "starts_relaxed": {"by the learned potential": 16, "by DFT, until clearly higher": 3}, "in_PBE0-D3(BJ)": {"bonds_to_the_centre": [{"ligand": "H", "count": 1, "distances_Å": {"Ga–H": 1.528}, "bond_order": 0.89, "relaxed_force_constant_N_per_m": 253, "ligand's_intrinsic_charge_e": -0.14}, {"ligand": "Cl", "count": 2, "distances_Å": {"Ga–Cl": 2.119}, "bond_order": 1.0, "relaxed_force_constant_N_per_m": 253, "ligand's_intrinsic_charge_e": -0.31}], "angles_degrees": {"Cl–Ga–Cl": [115], "Cl–Ga–H": [122]}, "centre's_charge_e": {"intrinsic": 0.76, "Bader": 1.45}, "dipole_moment_D": 1.77, "highest_filled_level_eV": -9.17, "orbital_gap_eV": 7.42, "zero_point_energy_kJ_per_mol": 24.7, "entropy_at_298_K_J_per_mol_K": 300, "strongest_harmonic_infrared_bands_[cm⁻¹,km/mol]": [[135, 7], [412, 23], [440, 158], [607, 68], [2084, 72]], "atoms_Å": "Ga 0.000 0.000 0.000; H 0.403 -0.931 -1.143; Cl -0.056 2.107 -0.217; Cl -0.547 -0.722 1.916"}}, {"species": "MeN=CHMe", "name": "N-methylethanimine", "formula": "C3H7N", "smiles": "CC=NC", "spin": "singlet"}], "run_times": ["search over shapes, conformers and spins, with the learned potential OrbMol-v2, 3 runs (4 to 15 atoms): 16 to 74 s each on 4 vCPUs (AMD EPYC).", "PBE0-D3(BJ) relaxations and vibrations, in the DFT code (15 atoms): 169 s on 8 vCPUs (AMD EPYC).", "single points in four functionals, with PBE0's charges and bond orders, in the DFT code, 2 runs (15 atoms): 94 to 116 s each on 8 vCPUs (AMD EPYC).", "PBE0-D3(BJ) relaxations and vibrations, in the DFT code, 2 runs (4 to 11 atoms): 15 to 82 s each on 4 vCPUs (AMD EPYC).", "single points in four functionals, with PBE0's charges and bond orders, in the DFT code, 2 runs (4 to 11 atoms): 34 to 36 s each on 4 vCPUs (AMD EPYC).", "CCSD(T) in a triple-zeta basis, and MP2 in a quadruple-zeta one, in the DFT code, 2 runs (15 atoms): 208 to 230 s each on 16 vCPUs (AMD EPYC).", "CCSD(T) in a triple-zeta basis, and MP2 in a quadruple-zeta one, in the DFT code, 2 runs (4 to 11 atoms): 11 to 12 s each on 8 vCPUs (AMD EPYC).", "search for the saddle point, with the learned potential OrbMol-v2 (15 atoms): 139 s on 4 vCPUs (AMD EPYC).", "PBE0-D3(BJ) saddle search and vibrations, in the DFT code (15 atoms): 117 s on 8 vCPUs (AMD EPYC)."]}